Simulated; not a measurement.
{"formula": "KNaCo2Cl6", "space_group": "C2/c", "property": "Bader charges", "method": {"name": "r²SCAN+U+rVV10 (U = 2.3 eV on Co), with Bader's analysis of the density", "program": "our DFT code", "known_error": "In our tests on over 100 crystals, our DFT code's and VASP's mean charges of an element differed by 0.01 e in the median, and by about 0.3 e at most, in perchlorates, where our DFT code's match a calculation with all the electrons."}, "notes": ["Sites are numbered by element in the order of the structure's list, and are given only where an element's atoms differ by 0.05 e or more.", "A Bader charge is not an oxidation state: in a salt it's usually smaller, and in an alloy it also counts how the atoms share the space.", "Our own script averages the atoms' charges, and gives any maximum of the density on a bond between two like atoms of a non-metal or metalloid to those atoms.", "The remaining notes are on the crystal's structure and ground state.", "In our tests on five chlorides and bromides, the gap in r²SCAN with a U was up to 1.5 eV too narrow.", "r²SCAN+U+rVV10 can choose the wrong magnetic order, or give one to a crystal that really has none."], "caution": "The crystal's structure or ground state is in some doubt; see the notes after the results.", "structure": {"cell": {"a": 13.685, "b": 12.978, "c": 6.497, "beta": 108.2}, "sites": [["K", "4e", 0, 0.1011, 0.25], ["Na", "4e", 0, 0.7255, 0.25], ["Co", "8f", 0.2056, 0.4213, 0.1093], ["Cl", "8f", 0.1165, 0.2872, 0.1711], ["Cl", "8f", 0.1234, 0.0983, 0.7333], ["Cl", "8f", 0.1577, 0.4256, 0.7329]], "relaxed_in": "r²SCAN+U+rVV10 (U = 2.3 eV on Co)", "starting_structure": "a calculated one from the Alexandria database"}, "values": {"mean_charges_e": {"K": 0.86, "Na": 0.89, "Co": 1.23, "Cl": -0.7}, "charges_of_unlike_sites_e": {"Cl1": -0.71, "Cl2": -0.73, "Cl3": -0.67}, "mean_basin_volumes_Å3": {"K": 21.0, "Na": 9.7, "Co": 13.1, "Cl": 35.0}}, "ground_state": {"method": "r²SCAN+U+rVV10", "program": "our DFT code", "energy_above_hull_meV_per_atom": 82, "magnetic_order": "antiferromagnetic"}, "notes_on_the_results": {"notes": ["The basins leave out 3% of the cell, where the density is under 0.001 electrons per bohr³.", "The remaining notes are on the crystal's structure and ground state.", "The crystal's relaxation moved far from the starting structure."]}, "run_times": {"this_property": ["Our DFT code, r²SCAN+U+rVV10 single point with Bader charges (20 atoms, 75 k-points, spin-polarised): 1.9 min on 16 vCPUs (Intel Xeon)."]}}